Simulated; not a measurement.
{"formula": "Ir3ZnB2", "space_group": "Pmma", "property": "Bader charges", "method": {"name": "r²SCAN, with Bader's analysis of the density", "program": "our DFT code", "known_error": "In our tests on over 100 crystals, our DFT code's and VASP's mean charges of an element differed by 0.01 e in the median, and by about 0.3 e at most, in perchlorates, where our DFT code's match a calculation with all the electrons."}, "notes": ["Sites are numbered by element in the order of the structure's list, and are given only where an element's atoms differ by 0.05 e or more.", "A Bader charge is not an oxidation state: in a salt it's usually smaller, and in an alloy it also counts how the atoms share the space.", "Our own script averages the atoms' charges, and gives any maximum of the density on a bond between two like atoms of a non-metal or metalloid to those atoms.", "Electrons between the atoms, as in an electride, count as an atom's unless the density has a maximum there.", "The values leave out spin–orbit coupling."], "values": {"mean_charges_e": {"Ir": -0.36, "Zn": 0.57, "B": 0.25}, "charges_of_unlike_sites_e": {"Ir1": -0.09, "Ir2": -0.49}, "mean_basin_volumes_Å3": {"Ir": 16.0, "Zn": 10.8, "B": 6.1}}, "structure": {"cell": {"a": 5.633, "b": 2.882, "c": 8.729}, "sites": [["Ir", "2a", 0, 0, 0], ["Ir", "4j", 0.0014, 0.5, 0.2874], ["Zn", "2e", 0.25, 0, 0.4937], ["B", "2e", 0.25, 0, 0.7893], ["B", "2f", 0.25, 0.5, 0.1095]], "relaxed_in": "r²SCAN", "starting_structure": "a calculated one from the Alexandria database"}, "ground_state": {"method": "r²SCAN", "program": "our DFT code", "energy_above_hull_meV_per_atom": 17, "magnetic_order": "none"}, "run_times": {"this_property": ["Our DFT code, r²SCAN single point with Bader charges (12 atoms, 576 k-points): 40 s on 4 vCPUs (AMD EPYC)."]}}